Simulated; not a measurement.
{"formula": "TaC", "space_group": "Fm-3m", "property": "the elastic constants, and the bulk, shear and Young's moduli", "method": {"name": "small strains, starting from the crystal as relaxed in r²SCAN", "program": "our DFT code", "run_in": "r²SCAN", "as_run": ["Our DFT code strained the relaxed crystal, in r²SCAN."], "in_general": "The cell is strained slightly along each independent direction, its atoms are relaxed, and the elastic constants are read from the stresses, in the ground state's own method and magnetic order. The moduli are Hill's means for a dense polycrystal at 0 K. They say how a perfect crystal gives at first, and nothing of when it yields or breaks. Our DFT code, VASP or ABINIT gives the forces and stresses, and our own scripts fit the constants to them. Outside our DFT code they also relax the atoms, and they correct VASP's stress for its cutoff."}, "notes": ["Our DFT code strained the relaxed crystal, in r²SCAN."], "structure": {"cell": {"a": 4.462}, "sites": [["Ta", "4a", 0, 0, 0], ["C", "4b", 0.5, 0.5, 0.5]], "relaxed_in": "r²SCAN", "starting_structure": "a measured one from the Crystallography Open Database"}, "values": {"bulk_modulus_in_GPa": 341, "shear_modulus_in_GPa": 232, "Young's_modulus_in_GPa": 567}, "notes_on_the_results": {"notes": ["Elastic constants in GPa (atoms relaxed under strains of about 2%): C₁₁ = 753, C₁₂ = 135, C₄₄ = 191.", "A polycrystal, by Hill's mean: bulk modulus 341 GPa, shear modulus 232 GPa, Young's modulus 567 GPa, Poisson's ratio 0.22."]}, "run_times": {"this_calculation": ["Our DFT code, r²SCAN relaxation in a fixed cell for the elastic constants, 2 runs (2 atoms, 26×26×26 k-mesh, 1 step): 8 to 11 s each on 16 vCPUs (AMD EPYC)."]}}